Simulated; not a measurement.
{"formula": "KPb2Cl5", "space_group": "Pbam", "property": "the electronic and static permittivities, Born charges and optical vibrations at Γ", "method": {"name": "the dielectric response, starting from the crystal as relaxed in revPBE", "program": "our DFT code", "run_in": "revPBE", "as_run": ["Our DFT code calculated the response to a field and the vibrations at Γ by perturbation theory in revPBE, for the relaxed crystal."], "by_quantity": ["birefringence: revPBE, of the electrons alone, at long wavelengths; in size", "refractive index: revPBE, of the electrons alone, at long wavelengths"], "in_general": "Perturbation theory gives the electronic permittivity and, except in most magnets, the Born charges. Where it can't take the ground state's functional, another stands in. Harmonic vibrations give the ions' part. Against measurements, r²SCAN's electronic permittivity was typically 5% off (HSE06's 2%), at worst 31% high or 66% low, and the top frequency 3%. Across 120 crystals, r²SCAN's static permittivity was typically 4% off below 20, and 21% above. Our DFT code gives the electrons' response and force constants. A repeat uses VASP. Our own scripts take slopes where runs give only forces or Berry phases, impose symmetry and sum rules, find the modes, and apply Gonze and Lee's formulas."}, "notes": ["Our DFT code calculated the response to a field and the vibrations at Γ by perturbation theory in revPBE, for the relaxed crystal."], "caution": "Some of these results are doubtful; see the notes after them.", "structure": {"cell": {"a": 10.193, "b": 12.774, "c": 8.919}, "sites": [["K", "4g", 0.1147, 0.3274, 0], ["Pb", "4e", 0, 0, 0.2374], ["Pb", "4h", 0.078, 0.6601, 0.5], ["Cl", "4f", 0, 0.5, 0.284], ["Cl", "4g", 0.1703, 0.0604, 0], ["Cl", "4h", 0.1623, 0.1017, 0.5], ["Cl", "8i", 0.1227, 0.7938, 0.2334]], "relaxed_in": "revPBE", "starting_structure": "a measured one from the Crystallography Open Database"}, "values": {"electronic_permittivity": 3.17, "static_permittivity": 17.7, "refractive_index": 1.78, "birefringence": 0.144, "lowest_optical_vibration_at_Γ_in_cm⁻¹": 11, "highest_vibration_at_Γ_without_the_longitudinal_shift_in_cm⁻¹": 212, "highest_vibration_at_Γ_with_the_longitudinal_shift_in_cm⁻¹": 214}, "notes_on_the_results": {"notes": ["Electronic permittivity ε∞, with the ions held: 2.88 along a, 3.39 along b and 3.24 along c, with a mean of 3.17. Well below the gap and above the vibrations, the mean gives a refractive index of 1.780, and the birefringence is 0.144.", "Born charges in e, as means over directions, with their range over an element's sites: K +1.30, Pb +2.91 to +3.07, Cl −1.51 to −1.37.", "Static permittivity, with the ions free and the cell held: 9.52 along a, 27.4 along b and 16.3 along c, with a mean of 17.7. Of the 14.6 that the ions add to the mean, 5.50 comes from the vibration at 65 cm⁻¹ (kinetic energy 66% Cl, 23% K and 11% Pb) and 1.94 from that at 64 cm⁻¹ (73% K and 24% Cl). The lowest vibration that adds 0.1 or more is at 28 cm⁻¹ (47% Pb, 38% Cl and 15% K), and adds 0.11. The polar vibrations' mean frequency, weighted by what each adds and taken over inverse squares, is 65 cm⁻¹.", "Optical vibrations at Γ, without the longitudinal shift, run from 11 to 212 cm⁻¹, and number 93. The lowest one's kinetic energy is 51% Cl and 45% Pb, and the highest one's 91% Cl. With the field that a long polar wave brings, the highest frequency in any direction is 214 cm⁻¹.", "The lowest frequency is too near zero to tell whether the crystal would distort, since for such a vibration a real one under 20 cm⁻¹ can't be told from an imaginary one."], "on_the_method": {"caveats": ["The lowest frequency is too near zero to tell whether the crystal would distort, since for such a vibration a real one under 20 cm⁻¹ can't be told from an imaginary one."]}}, "run_times": {"this_calculation": ["Our DFT code, revPBE DFPT Γ-point phonons, permittivity and Born charges with their ground state (32 atoms, 12 k-points, 48-point k-mesh for the field's response in a reduced basis): 23 min on 16 vCPUs (Intel Xeon)."]}}